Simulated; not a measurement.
{"formula": "CsWF7", "space_group": "Pa-3", "property": "effective masses", "method": {"name": "r²SCAN without spin–orbit coupling or phonons, as the bare bands' conductivity masses, averaged over each edge's carriers at 300 K", "program": "The DFT code and BoltzTraP2 26.3.1"}, "notes": ["The distance to the next band is the least at one k-point, among the states within 0.1 eV of the edge.", "A density-of-states mass gives the effective density of states at 300 K, and can lie under the conductivity mass where a band isn't parabolic.", "Spin–orbit coupling on its heavy atoms can change the masses markedly.", "Values are capped at 50 mₑ. A heavier mass is only rough, and the interpolation's noise can make it far too light.", "The remaining notes are on the crystal's structure and ground state.", "The gap of a halide in r²SCAN is typically 25 to 35% too narrow, by our tests."], "caution": "Some of these results are doubtful; see the notes after them.", "values": {"electron_mass_mₑ": "over 50", "electron_density_of_states_mass_mₑ": 40, "effective_density_of_conduction_states_at_300_K_per_cm3": 6.4e+21, "conduction_bottom_at": "Γ", "distance_to_the_next_conduction_band_eV": 0.0, "hole_mass_mₑ": "over 50", "hole_density_of_states_mass_mₑ": "over 50", "valence_top_at": "R", "distance_to_the_next_valence_band_eV": 0.0}, "structure": {"cell": {"a": 10.633}, "sites": [["Cs", "4a", 0, 0, 0], ["Cs", "4b", 0.5, 0.5, 0.5], ["W", "8c", 0.223, 0.223, 0.223], ["F", "8c", 0.3251, 0.3251, 0.3251], ["F", "24d", 0.0685, 0.1364, 0.2552], ["F", "24d", 0.1162, 0.1441, 0.7683]], "relaxed_in": "r²SCAN", "starting_structure": "a calculated one from the Materials Project"}, "ground_state": {"method": "r²SCAN", "program": "dft", "energy_above_hull_meV_per_atom": 0, "magnetic_order": "none"}, "notes_on_the_results": {"notes": ["Electrons, whose edge lies at Γ: 150 mₑ in all directions. Their density-of-states mass, with all bands and valleys, is 40.2 mₑ. Three bands meet at the edge, to within 5 meV.", "Holes, whose edge lies at R: 250 mₑ in all directions. Their density-of-states mass, with all bands and valleys, is 57 mₑ. Four bands meet at the edge, to within 5 meV.", "The interpolation failed our checks on a uniform k-mesh of 54 points, so these masses are from one of 432, with any finer points near the band edges."], "on_the_method": {"known_error": "We have no test on bands as narrow as its electrons' and holes', whose masses depend strongly on the functional, and whose real carriers often hop as small polarons."}}, "run_times": {"this_property": ["r²SCAN single point with band energies, 21 runs (72 atoms, 3×3×3 k-mesh): from 12 s (bands at 2 k-points) to 5.5 min (bands at 160 k-points) on 16 vCPUs (Intel Xeon), summing to 54 min.", "BoltzTraP2, band interpolation and Boltzmann transport, 3 runs (72 atoms, 56 bands): from 5 s (19 irreducible k-points) to 8 s (141 irreducible k-points) on 4 vCPUs (AMD EPYC), summing to 19 s.", "Together these used 14 vCPU-hours."]}}